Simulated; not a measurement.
{"formula": "Sn2Cl3F", "space_group": "C2/m", "property": "relaxed structure and formation energy", "method": {"name": "r²SCAN+rVV10", "program": "our DFT code", "known_error": "On layered crystals in our tests, it missed measured formation enthalpies by 0.08 eV per atom and volumes by 1.9% on average. Its competing phases and elements may have used any of our builds. Put on one zero, their energies agreed within 0.13 meV per atom in nine of ten, but about one magnetic run in fifty ended in another state."}, "notes": ["The values with spin–orbit coupling rest on a further run, with no atom moved. All the others leave it out. In our tests on six compounds, our DFT code and VASP differed by 0.01 eV per atom on average in the coupling's effect on the formation energy.", "The hull is built from a list of measured and predicted phases of these elements, in the same method. Most of those were relaxed by a learned potential and then loosely by DFT, which in a few left the potential's cell as it was.", "A label such as Sn1 counts that element's sites, in the structure's order.", "The formation energy is relative to grey Sn, Cl₂ molecules and F₂ molecules.", "Our list of phases has no other structure of this formula, so none was compared.", "The gap of a halide in r²SCAN+rVV10 is typically 25 to 35% too narrow, by our tests."], "structure": {"cell": {"a": 15.792, "b": 4.092, "c": 10.744, "beta": 115.07}, "sites": [["Sn", "4i", 0.1118, 0, 0.4614], ["Sn", "4i", 0.3752, 0, 0.1739], ["Cl", "4i", 0.1419, 0, 0.9999], ["Cl", "4i", 0.2706, 0, 0.3778], ["Cl", "4i", 0.4483, 0, 0.7648], ["F", "4i", 0.0642, 0, 0.6373]], "relaxed_in": "r²SCAN+rVV10", "before_relaxation": {"source": "a calculated one from the Alexandria database", "space_group": "C2/m", "cell": {"a": 15.942, "b": 4.358, "c": 11.166, "beta": 115.32}, "sites": [["Sn", "4i", 0.108, 0, 0.457], ["Sn", "4i", 0.3665, 0, 0.1799], ["Cl", "4i", 0.1473, 0, 0.9799], ["Cl", "4i", 0.2802, 0, 0.387], ["Cl", "4i", 0.4532, 0, 0.7489], ["F", "4i", 0.0628, 0, 0.6299]]}}, "values": {"formation_energy_eV_per_atom": -1.429, "energy_above_hull_meV_per_atom": 108, "cohesive_energy_eV_per_atom": 3.39, "band_gap_eV": 2.62, "gap_is_direct": false, "least_direct_gap_eV": 2.83, "density_g_per_cm3": 3.83, "volume_Å3_per_atom": 26.2, "magnetic_order": "none", "formation_energy_with_spin_orbit_eV_per_atom": -1.418, "band_gap_with_spin_orbit_eV": 2.59, "least_direct_gap_with_spin_orbit_eV": 2.8, "dimensions_of_bonding": 2, "is_polar": false, "nearest_neighbours_Å": {"Sn–F": 2.31, "Sn–Cl": 2.58}, "neighbours": {"Sn1": "2 F at 2.31 and 2.52 Å (70° apart) and 5 Cl (2 at 2.81, 1 at 3.00 and 2 at 3.01 Å)", "Sn2": "5 Cl (3 at 2.58 to 2.71 and 2 at 3.25 to 3.35 Å) and 2 F at 2.75 Å [SnCl₃ trigonal pyramid]", "Cl1": "2 Sn at 2.71 Å (98° apart)", "Cl2": "4 Sn (2 at 2.81, 1 at 3.00 and 1 at 3.25 Å)", "Cl3": "3 Sn (1 at 2.58 and 2 at 3.01 Å)", "F": "4 Sn (1 at 2.31, 1 at 2.52 and 2 at 2.75 Å)"}, "shortest_distances_of_other_pairs_Å": {"Sn–Sn": 3.95}, "lowest_mixture_of_other_formulas": [{"formula": "SnCl2", "space_group": "Pnma", "share_of_atoms": 0.5, "formation_energy_eV_per_atom": -1.218, "structure_is_from": "the Materials Project"}, {"formula": "SnClF", "space_group": "Pnma", "share_of_atoms": 0.5, "formation_energy_eV_per_atom": -1.856, "structure_is_from": "the Materials Project"}], "energy_above_that_mixture_meV_per_atom": 108}, "notes_on_the_results": {"notes": ["DFT reaches this structure both by itself and after a learned potential has taken the relaxation's first steps. No distortion of lower symmetry was looked for, except any that an order of spins or orbitals brings, so the crystal may be unstable against one.", "Through its 5 Cl and 2 F, Sn1 shares edges with 9 Sn, and a corner with 1 Sn. Through its 5 Cl and 2 F, Sn2 shares edges with 8 Sn, and a corner with 1 Sn.", "The strongest bonds, judged by their lengths, form layers, and the shortest contact between those is Sn–Cl at 3.35 Å.", "No moments survive from a start with parallel spins.", "The band gap is indirect, from a point near k = (0.08, 0.23, 0) to the zone-boundary point k = (1, 0, −0.5). The least direct gap lies at a point near k = (0.8, 0, −0.4). Here k is in the reciprocal axes of the conventional cell."]}, "run_times": {"relaxation_and_ground_state": ["The learned potential PET-MAD, first guess at the structure, which DFT may not use (12 atoms): 21 s on 4 vCPUs (AMD EPYC).", "Our DFT code, r²SCAN+rVV10 single point, 3 runs (12 atoms): from 10 s (24 k-points) to 25 s (36 k-points, spin-polarised) on 4 vCPUs (Intel Xeon), summing to 55 s.", "Our DFT code, r²SCAN+rVV10 relaxation, 4 runs (12 atoms): from 7 s (24 k-points, 2 steps) to 15 s (36 k-points, 11 steps) on 16 vCPUs (Intel Xeon), summing to 41 s.", "Our DFT code, r²SCAN+rVV10 single point with band energies (12 atoms, 36 k-points, bands at 85 k-points): 10 s on 16 vCPUs (Intel Xeon).", "Our DFT code, r²SCAN+rVV10 single point with band energies, 2 runs (12 atoms, 36 k-points): 11 s (bands at 11 k-points) and 15 s (bands at 25 k-points) on 4 vCPUs (Intel Xeon).", "Our DFT code, r²SCAN+rVV10+SOC single point with band energies (12 atoms, 24 k-points, bands at 13 k-points): 15 s on 16 vCPUs (Intel Xeon).", "Together these used 24 vCPU-minutes."]}}